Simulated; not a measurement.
{"formula": "SrGeV2O8", "space_group": "C2/m", "property": "lattice thermal conductivity", "of": {"temperature_K": 300}, "method": {"name": "harmonic phonons by finite displacements in r²SCAN", "program": "Our DFT code for the forces and phonopy 4.13 for the interpolation, with our own scripts for the force constants and sums", "known_error": "In our tests of r²SCAN, 11 of 136 crystals with a measured structure had an imaginary mode, and in 7 crystals whose lowest mode was at 20i to 73i cm⁻¹, VASP's lay within 9 cm⁻¹ of it."}, "notes": ["Wavevectors q are in the reciprocal axes of the conventional cell.", "The remaining notes are on the crystal's structure and ground state.", "In our tests on thirteen oxides of pentavalent V, the gap in r²SCAN was from 13% narrower than the measured one to 30% wider, and more often wider."], "caution": "Some of these results are doubtful; see the notes after them.", "structure": {"cell": {"a": 8.369, "b": 5.515, "c": 7.156, "beta": 92.83}, "sites": [["Sr", "2a", 0, 0, 0], ["Ge", "2c", 0, 0, 0.5], ["V", "4i", 0.3696, 0, 0.7102], ["O", "4i", 0.2214, 0, 0.5422], ["O", "4i", 0.3025, 0, 0.9228], ["O", "8j", 0.0162, 0.2351, 0.3101]], "relaxed_in": "r²SCAN", "starting_structure": "a calculated one, made by putting other elements into a structure from the Materials Project or the Crystallography Open Database and relaxing it with the learned potential PET-OMat"}, "values": {"conductivity_W_per_m_K": null}, "ground_state": {"method": "r²SCAN", "program": "our DFT code", "energy_above_hull_meV_per_atom": 5, "magnetic_order": "none"}, "notes_on_the_results": {"notes": ["No conductivity was calculated, since the Boltzmann equation needs every phonon to be real.", "There are imaginary modes at 2 of the 6 wavevectors that were calculated. The lowest calculated mode is 52i cm⁻¹ at q = (1, 0, 1/2). It has 68% of its kinetic energy on Sr and 29% on O, and moves the atoms mostly along b. Sr moves furthest. So the crystal would distort at 0 K, unless zero-point motion prevents it. Heat can make such a structure stable, which harmonic phonons can't show.", "The remaining notes are on the crystal's structure and ground state.", "The crystal lies 5 meV per atom above another structure of this formula, one built by analogy with a form of SrGeP₂O₈, in space group C2/c."]}, "run_times": {"this_property": ["Our DFT code, r²SCAN single point, 27 runs (12 atoms, 128 k-points): 17 to 51 s each on 4 vCPUs, summing to 15 min.", "Our DFT code, r²SCAN single point, 74 runs (24 atoms, 64 k-points): 8 to 21 s each on 16 vCPUs, summing to 16 min.", "Our DFT code, r²SCAN DFPT permittivity and Born charges with their ground state (12 atoms, 64 k-points, further k-points of its own for the field's response): 8 s on 16 vCPUs (AMD EPYC).", "phonopy, phonon spectrum and thermal properties from given force constants (12 atoms): 8 s on 4 vCPUs (Intel Xeon).", "phonopy, phonon density of states from given force constants (12 atoms): 4 s on 4 vCPUs (Intel Xeon).", "Together these used 5.4 vCPU-hours."]}}